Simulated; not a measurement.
{"series": "A free film of a compound in the phase non-polar orthorhombic (Pbcn) with (010) faces, 6 layers of cations thick, at its crystal's own lattice, bare", "what_changes": "the compound", "about": "These values are gathered from the members' own records, and the series may have further members that aren't given here. A pair of members is compared in the methods that have both. The methods disagree on it if two put it in opposite orders, each by more than any stated margin, and it's otherwise too close to tell if one is within that margin. Signs are counted likewise. A percentage is null where the mean size is within the margin. Agreement between methods doesn't show that they're right.", "quantities": [{"quantity": "the mean surface energy of its two faces, in J/m²", "methods_and_checks": ["Single points, in VASP unless another code is named, on r²SCAN+rVV10 structures that the learned potential PET-MAD searched, at 0 K with static nuclei. One-shot HSE06 is HSE06's energy and levels on r²SCAN+rVV10's orbitals, without self-consistency. r²SCAN+rVV10's bare surface energies, as means over Wulff shapes, against 17 measured on oxides, nearly all by calorimetry on powders: 28% off on average (our mark is 25%), and 7 are too large in size; the changes between them are 79% off (mark 50%), and 37 of 49 go the right way. This missed our marks. The measurements disagree too: monoclinic ZrO2 has 3.45 J/m² by its heat of solution (Radha et al., 2009), and 1.93 by that of adsorbing water (Drazin and Castro, 2015). r²SCAN+rVV10's shifts of the outer atoms, against 18 from diffraction on TiO2, Al2O3, MgO and ZnO: 64% off on average (our mark is 40%), and 12 are too large in size; 16 of 18 have the right sign. This missed our marks. A search with twice the effort, from another seed, found a lower form, by over 0.02 J/m², in 0 of 40 bare films that keep their phase. The largest gain was 0.00 J/m², or 0% of their mean surface energy. The records give the forms so found, but a film with no such start may have missed as much."], "members": [{"member": "HfO2", "r²SCAN+rVV10": 1.743, "r²SCAN": 1.532, "PBEsol": 1.42, "LDA": 1.624, "one-shot HSE06": 1.416, "HSE06": 1.412}, {"member": "Hf0.5Zr0.5O2", "note": "A film that we count as having left this phase is 0.08 J/m² lower in r²SCAN+rVV10.", "r²SCAN+rVV10": 1.626, "r²SCAN": 1.423, "PBEsol": 1.324, "LDA": 1.526, "one-shot HSE06": 1.328, "HSE06": 1.325}], "agreement": {"margin": 0.02, "all methods": {"on_each_member's_sign": {"agree": 2, "disagree": 0}, "on_each_pair's_order": {"agree": 1, "disagree": 0}}, "r²SCAN against r²SCAN+rVV10": {"on_each_member's_sign": {"agree": 2, "disagree": 0}, "on_each_pair's_order": {"agree": 1, "disagree": 0}, "mean_difference": -0.207, "mean_absolute_difference_as_percent_of_the_mean_size": 12.3, "mean_absolute_difference_in_changes_between_members_as_percent_of_their_mean_size": 6.8}, "PBEsol against r²SCAN+rVV10": {"on_each_member's_sign": {"agree": 2, "disagree": 0}, "on_each_pair's_order": {"agree": 1, "disagree": 0}, "mean_difference": -0.312, "mean_absolute_difference_as_percent_of_the_mean_size": 18.6, "mean_absolute_difference_in_changes_between_members_as_percent_of_their_mean_size": 17.9}, "LDA against r²SCAN+rVV10": {"on_each_member's_sign": {"agree": 2, "disagree": 0}, "on_each_pair's_order": {"agree": 1, "disagree": 0}, "mean_difference": -0.109, "mean_absolute_difference_as_percent_of_the_mean_size": 6.5, "mean_absolute_difference_in_changes_between_members_as_percent_of_their_mean_size": 16.2}, "one-shot HSE06 against r²SCAN+rVV10": {"on_each_member's_sign": {"agree": 2, "disagree": 0}, "on_each_pair's_order": {"agree": 1, "disagree": 0}, "mean_difference": -0.312, "mean_absolute_difference_as_percent_of_the_mean_size": 18.6, "mean_absolute_difference_in_changes_between_members_as_percent_of_their_mean_size": 24.8}, "HSE06 against r²SCAN+rVV10": {"on_each_member's_sign": {"agree": 2, "disagree": 0}, "on_each_pair's_order": {"agree": 1, "disagree": 0}, "mean_difference": -0.316, "mean_absolute_difference_as_percent_of_the_mean_size": 18.8, "mean_absolute_difference_in_changes_between_members_as_percent_of_their_mean_size": 25.6}}}, {"quantity": "the film's energy over the compound's usual crystal, in meV per cation", "methods_and_checks": ["Single points, in VASP unless another code is named, on r²SCAN+rVV10 structures that the learned potential PET-MAD searched, at 0 K with static nuclei. One-shot HSE06 is HSE06's energy and levels on r²SCAN+rVV10's orbitals, without self-consistency. r²SCAN+rVV10's bare surface energies, as means over Wulff shapes, against 17 measured on oxides, nearly all by calorimetry on powders: 28% off on average (our mark is 25%), and 7 are too large in size; the changes between them are 79% off (mark 50%), and 37 of 49 go the right way. This missed our marks. The measurements disagree too: monoclinic ZrO2 has 3.45 J/m² by its heat of solution (Radha et al., 2009), and 1.93 by that of adsorbing water (Drazin and Castro, 2015). r²SCAN+rVV10's shifts of the outer atoms, against 18 from diffraction on TiO2, Al2O3, MgO and ZnO: 64% off on average (our mark is 40%), and 12 are too large in size; 16 of 18 have the right sign. This missed our marks. A search with twice the effort, from another seed, found a lower form, by over 0.02 J/m², in 0 of 40 bare films that keep their phase. The largest gain was 0.00 J/m², or 0% of their mean surface energy. The records give the forms so found, but a film with no such start may have missed as much."], "members": [{"member": "HfO2", "r²SCAN+rVV10": 582.7, "r²SCAN": 499.0, "PBEsol": 509.7, "LDA": 615.6, "one-shot HSE06": 440.9, "HSE06": 440.1}, {"member": "Hf0.5Zr0.5O2", "note": "A film that we count as having left this phase is 0.08 J/m² lower in r²SCAN+rVV10.", "r²SCAN+rVV10": 568.0, "r²SCAN": 489.1, "PBEsol": 501.1, "LDA": 603.7, "one-shot HSE06": 438.3, "HSE06": 439.3}], "agreement": {"margin": 3.0, "all methods": {"on_each_member's_sign": {"agree": 2, "disagree": 0}, "on_each_pair's_order": {"agree": 0, "disagree": 0, "too_close_to_tell": 1}}, "r²SCAN against r²SCAN+rVV10": {"on_each_member's_sign": {"agree": 2, "disagree": 0}, "on_each_pair's_order": {"agree": 1, "disagree": 0}, "mean_difference": -81.3, "mean_absolute_difference_as_percent_of_the_mean_size": 14.1, "mean_absolute_difference_in_changes_between_members_as_percent_of_their_mean_size": 32.7}, "PBEsol against r²SCAN+rVV10": {"on_each_member's_sign": {"agree": 2, "disagree": 0}, "on_each_pair's_order": {"agree": 1, "disagree": 0}, "mean_difference": -70.0, "mean_absolute_difference_as_percent_of_the_mean_size": 12.2, "mean_absolute_difference_in_changes_between_members_as_percent_of_their_mean_size": 41.5}, "LDA against r²SCAN+rVV10": {"on_each_member's_sign": {"agree": 2, "disagree": 0}, "on_each_pair's_order": {"agree": 1, "disagree": 0}, "mean_difference": 34.3, "mean_absolute_difference_as_percent_of_the_mean_size": 6.0, "mean_absolute_difference_in_changes_between_members_as_percent_of_their_mean_size": 19.0}, "one-shot HSE06 against r²SCAN+rVV10": {"on_each_member's_sign": {"agree": 2, "disagree": 0}, "on_each_pair's_order": {"agree": 0, "disagree": 0, "too_close_to_tell": 1}, "mean_difference": -136.0, "mean_absolute_difference_as_percent_of_the_mean_size": 23.6, "mean_absolute_difference_in_changes_between_members_as_percent_of_their_mean_size": 82.3}, "HSE06 against r²SCAN+rVV10": {"on_each_member's_sign": {"agree": 2, "disagree": 0}, "on_each_pair's_order": {"agree": 0, "disagree": 0, "too_close_to_tell": 1}, "mean_difference": -136.0, "mean_absolute_difference_as_percent_of_the_mean_size": 23.6, "mean_absolute_difference_in_changes_between_members_as_percent_of_their_mean_size": 94.6}}}, {"quantity": "the film's gap, in eV", "methods_and_checks": ["Single points, in VASP unless another code is named, on r²SCAN+rVV10 structures that the learned potential PET-MAD searched, at 0 K with static nuclei. One-shot HSE06 is HSE06's energy and levels on r²SCAN+rVV10's orbitals, without self-consistency. The crystals' ionisation energies in HSE06, one-shot or self-consistent, against 9 from photoemission on oxides and GaN: 7% off on average (our mark is 10%), and 3 are too large in size; the changes between them are 71% off (mark 50%), and 24 of 27 go the right way. This missed our marks. A search with twice the effort, from another seed, found a lower form, by over 0.02 J/m², in 0 of 40 bare films that keep their phase. The largest gain was 0.00 J/m², or 0% of their mean surface energy. The records give the forms so found, but a film with no such start may have missed as much. One-shot gaps are wider than self-consistent ones by 10% in TiO2, 32% in CeO2, and within 5% of them in our other compounds that had both."], "members": [{"member": "HfO2", "r²SCAN+rVV10": 4.66, "one-shot HSE06": 5.91, "HSE06": 5.79}, {"member": "Hf0.5Zr0.5O2", "note": "A film that we count as having left this phase is 0.08 J/m² lower in r²SCAN+rVV10.", "r²SCAN+rVV10": 3.86, "one-shot HSE06": 5.1, "HSE06": 4.99}], "agreement": {"margin": 0.05, "all methods": {"on_each_member's_sign": {"agree": 2, "disagree": 0}, "on_each_pair's_order": {"agree": 1, "disagree": 0}}, "one-shot HSE06 against r²SCAN+rVV10": {"on_each_member's_sign": {"agree": 2, "disagree": 0}, "on_each_pair's_order": {"agree": 1, "disagree": 0}, "mean_difference": 1.24, "mean_absolute_difference_as_percent_of_the_mean_size": 29.2, "mean_absolute_difference_in_changes_between_members_as_percent_of_their_mean_size": 1.3}, "HSE06 against r²SCAN+rVV10": {"on_each_member's_sign": {"agree": 2, "disagree": 0}, "on_each_pair's_order": {"agree": 1, "disagree": 0}, "mean_difference": 1.13, "mean_absolute_difference_as_percent_of_the_mean_size": 26.5, "mean_absolute_difference_in_changes_between_members_as_percent_of_their_mean_size": 0.0}}}, {"quantity": "the crystal's ionisation energy through the film's faces, as their mean, in eV", "methods_and_checks": ["Single points, in VASP unless another code is named, on r²SCAN+rVV10 structures that the learned potential PET-MAD searched, at 0 K with static nuclei. One-shot HSE06 is HSE06's energy and levels on r²SCAN+rVV10's orbitals, without self-consistency. The crystals' ionisation energies in HSE06, one-shot or self-consistent, against 9 from photoemission on oxides and GaN: 7% off on average (our mark is 10%), and 3 are too large in size; the changes between them are 71% off (mark 50%), and 24 of 27 go the right way. This missed our marks. A search with twice the effort, from another seed, found a lower form, by over 0.02 J/m², in 0 of 40 bare films that keep their phase. The largest gain was 0.00 J/m², or 0% of their mean surface energy. The records give the forms so found, but a film with no such start may have missed as much. One-shot gaps are wider than self-consistent ones by 10% in TiO2, 32% in CeO2, and within 5% of them in our other compounds that had both."], "members": [{"member": "HfO2", "r²SCAN+rVV10": 7.83, "one-shot HSE06": 8.58, "HSE06": 8.55}, {"member": "Hf0.5Zr0.5O2", "note": "A film that we count as having left this phase is 0.08 J/m² lower in r²SCAN+rVV10.", "r²SCAN+rVV10": 7.86, "one-shot HSE06": 8.62, "HSE06": 8.6}], "agreement": {"margin": 0.05, "all methods": {"on_each_member's_sign": {"agree": 2, "disagree": 0}, "on_each_pair's_order": {"agree": 0, "disagree": 0, "too_close_to_tell": 1}}, "one-shot HSE06 against r²SCAN+rVV10": {"on_each_member's_sign": {"agree": 2, "disagree": 0}, "on_each_pair's_order": {"agree": 0, "disagree": 0, "too_close_to_tell": 1}, "mean_difference": 0.755, "mean_absolute_difference_as_percent_of_the_mean_size": 9.6, "mean_absolute_difference_in_changes_between_members_as_percent_of_their_mean_size": null}, "HSE06 against r²SCAN+rVV10": {"on_each_member's_sign": {"agree": 2, "disagree": 0}, "on_each_pair's_order": {"agree": 0, "disagree": 0, "too_close_to_tell": 1}, "mean_difference": 0.73, "mean_absolute_difference_as_percent_of_the_mean_size": 9.3, "mean_absolute_difference_in_changes_between_members_as_percent_of_their_mean_size": null}}}, {"quantity": "the mean surface stress, in N/m", "methods_and_checks": ["Single points, in VASP unless another code is named, on r²SCAN+rVV10 structures that the learned potential PET-MAD searched, at 0 K with static nuclei. One-shot HSE06 is HSE06's energy and levels on r²SCAN+rVV10's orbitals, without self-consistency. It hasn't been checked against measurements. A search with twice the effort, from another seed, found a lower form, by over 0.02 J/m², in 0 of 40 bare films that keep their phase. The largest gain was 0.00 J/m², or 0% of their mean surface energy. The records give the forms so found, but a film with no such start may have missed as much."], "members": [{"member": "HfO2", "r²SCAN+rVV10": 2.26}, {"member": "Hf0.5Zr0.5O2", "note": "A film that we count as having left this phase is 0.08 J/m² lower in r²SCAN+rVV10.", "r²SCAN+rVV10": 2.14}]}]}